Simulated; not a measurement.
{"formula": "C12H20N10O6Zn", "space_group": "P-1", "property": "Bader charges", "method": {"name": "r²SCAN+rVV10, with Bader's analysis of the density", "program": "our DFT code", "known_error": "In our tests on over 100 crystals, our DFT code's and VASP's mean charges of an element differed by 0.01 e in the median, and by about 0.3 e at most, in perchlorates, where our DFT code's match a calculation with all the electrons."}, "notes": ["Sites are numbered by element in the order of the structure's list, and are given only where an element's atoms differ by 0.05 e or more.", "A Bader charge is not an oxidation state: in a salt it's usually smaller, and in an alloy it also counts how the atoms share the space.", "Our own script averages the atoms' charges, and gives any maximum of the density on a bond between two like atoms of a non-metal or metalloid to those atoms.", "The remaining notes are on the crystal's structure and ground state.", "In a crystal of molecules, the gap in r²SCAN+rVV10 was typically 35 to 45% narrower than by G₀W₀ in our tests."], "values": {"mean_charges_e": {"Zn": 1.42, "C": 0.35, "O": -1.28, "N": -0.63, "H": 0.42}, "charges_of_unlike_sites_e": {"C1": 0.54, "C2": 0.54, "C3": -0.01, "C4": 0.0, "C5": 0.01, "C6": 1.02, "N1": -1.34, "N2": -0.73, "N3": -0.17, "N4": -0.74, "N5": -0.18, "H1": 0.09, "H2": 0.09, "H3": 0.63, "H4": 0.1, "H5": 0.1, "H6": 0.63, "H7": 0.64, "H8": 0.65, "H9": 0.63, "H10": 0.63}, "mean_basin_volumes_Å3": {"Zn": 8.9, "C": 9.8, "O": 17.7, "N": 13.7, "H": 3.4}}, "structure": {"cell": {"a": 7.011, "b": 7.597, "c": 8.618, "alpha": 87.62, "beta": 88.69, "gamma": 81.66}, "sites": [["Zn", "1a", 0, 0, 0], ["C", "2i", 0.1348, 0.89, 0.6757], ["C", "2i", 0.1674, 0.6558, 0.8544], ["C", "2i", 0.1827, 0.7782, 0.5541], ["C", "2i", 0.2167, 0.5343, 0.7403], ["C", "2i", 0.2223, 0.5949, 0.5855], ["C", "2i", 0.2661, 0.4688, 0.4626], ["O", "2i", 0.164, 0.839, 0.1682], ["O", "2i", 0.2173, 0.1651, 0.975], ["O", "2i", 0.4856, 0.0986, 0.7495], ["N", "2i", 0.1244, 0.8312, 0.8239], ["N", "2i", 0.2366, 0.5046, 0.3106], ["N", "2i", 0.2932, 0.3516, 0.2424], ["N", "2i", 0.3392, 0.2973, 0.4879], ["N", "2i", 0.3547, 0.2285, 0.3485], ["H", "2i", 0.1021, 0.0327, 0.6552], ["H", "2i", 0.1584, 0.6115, 0.9751], ["H", "2i", 0.1658, 0.7151, 0.2083], ["H", "2i", 0.1895, 0.8336, 0.4368], ["H", "2i", 0.2428, 0.394, 0.7724], ["H", "2i", 0.255, 0.2362, 0.0585], ["H", "2i", 0.2957, 0.8634, 0.1869], ["H", "2i", 0.3272, 0.1325, 0.9034], ["H", "2i", 0.436, 0.1706, 0.6566], ["H", "2i", 0.4674, 0.0218, 0.2888]], "relaxed_in": "r²SCAN+rVV10", "starting_structure": "a measured one from the Crystallography Open Database"}, "ground_state": {"method": "r²SCAN+rVV10", "program": "our DFT code", "energy_above_hull_meV_per_atom": 194, "magnetic_order": "none"}, "notes_on_the_results": {"notes": ["The basins leave out 3% of the cell, where the density is under 0.001 electrons per bohr³."]}, "run_times": {"this_property": ["Our DFT code, r²SCAN+rVV10 single point with Bader charges (49 atoms, 90 k-points): 25 s on 16 vCPUs (Intel Xeon)."]}}